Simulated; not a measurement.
{"formula": "Ni2MnIn", "space_group": "Fm-3m", "property": "relaxed structure and ground state", "method": {"name": "AM05", "program": "VASP 6.6.1", "in_general": "The crystal is relaxed with density functional theory in VASP, a plane-wave PAW code, using AM05, a GGA functional, with spin. DFT starts from a learned potential's guess (PET-MAD or PET-OMat) where that lies near the starting structure, and from the starting structure too where the guess goes far. A few collinear magnetic orders are tried wherever a moment survives, and the relaxation keeps the starting symmetry unless such an order lowers it. All this is at 0 K, for perfectly ordered crystals, without zero-point energy, spin–orbit coupling, a Hubbard U or long-range dispersion forces. VASP gives the energies, forces and stresses, and our own optimiser moves the atoms and the cell, with the stress corrected for the finite cutoff."}, "values": {"volume_Å3_per_atom": 13.2, "density_g_per_cm3": 9.03, "formation_energy_eV_per_atom": -0.075, "band_gap_eV": 0.0, "magnetic_order": "ferromagnetic", "net_spin_moment_μB_per_formula_unit": 4.16, "largest_atomic_spin_moment_μB": 3.41}, "structure": {"cell": {"a": 5.955}, "sites": [["Ni", "8c", 0.25, 0.25, 0.25], ["Mn", "4a", 0, 0, 0], ["In", "4b", 0.5, 0.5, 0.5]], "relaxed_in": "AM05", "starting_structure": "a measured one from the Crystallography Open Database", "before_relaxation": {"space_group": "Fm-3m", "cell": {"a": 6.075}, "sites": [["Ni", "8c", 0.25, 0.25, 0.25], ["Mn", "4a", 0, 0, 0], ["In", "4b", 0.5, 0.5, 0.5]]}}, "measured": ["Measured at an unlisted temperature: a = 6.075 Å (Buschow et al., Journal of Magnetism and Magnetic Materials 38, 1, 1983; COD 1537968). The relaxed volume is 5.8% smaller."], "notes_on_the_results": {"notes": ["Relaxed Ni₂MnIn: space group Fm-3m, 4 atoms in the primitive cell, 13.20 Å³ per atom, 9.03 g/cm³", "Neighbours: Ni has 4 In at 2.58 Å, 4 Mn at 2.58 Å and 6 Ni at 2.98 Å. Mn has 8 Ni at 2.58 Å and 6 In at 2.98 Å. In has 8 Ni at 2.58 Å and 6 Mn at 2.98 Å.", "Formation energy: −0.075 eV per atom, from ferromagnetic fcc Ni (space group Fm-3m), fcc Mn (space group Fm-3m, not its usual form) and tetragonal In (space group I4/mmm).", "Magnetism: ferromagnetic, with a net moment of 4.16 μB per formula unit (μ₀M = 0.919 T). The moments within atomic spheres, whose radii are about 0.4 of each atom's shortest bond and so grow with it, are Ni 0.35, Mn 3.41 μB.", "This is the lowest state found from six collinear starts. On the structure relaxed from parallel spins, rougher runs with fewer k-points give the states these energies in meV per Mn, by the share of Mn–Mn pairs that are opposed: parallel, 0; 1/4 at 4.21 Å and half at 5.96 Å, +45; 2/3 at 4.21 Å and 1/3 at 5.96 Å, +52; half at 4.21 Å and all at 5.96 Å, +53. With each relaxed and with the full k-points, the best other state of short period lies 56 meV per Mn higher. An order that turns over less often, as with two layers up and two down, or unevenly, as with one spin in four, lies closer to parallel spins, at +45 meV per Mn in the rougher runs, but isn't counted as the best other state. The list leaves out further states, from +63 up.", "Band gap (AM05): none, so it is a metal. The density of states at the Fermi level, averaged over about 0.1 eV, is 0.66 per eV per atom. Its spin polarisation is 31%, in favour of the minority spin."]}, "run_times": {"this_calculation": ["VASP, AM05 single point, 7 runs (spin-polarised): from 17 s (4 atoms, 5×5×5 k-mesh, light settings) to 2.8 min (8 atoms, 500 k-points) on 16 vCPUs (AMD EPYC), summing to 7.0 min.", "VASP, AM05 single point, 2 runs (16 atoms, 128 k-points, spin-polarised, light settings): 3.5 to 5.2 min each on 32 vCPUs (Intel Xeon).", "The learned potential PET-OMat, finite-difference Hessian to precondition DFT's relaxation, 3 runs: from 8 s to 12 s (both of those: 4 atoms) on 4 vCPUs (Intel Xeon), summing to 29 s.", "VASP, AM05 relaxation, 3 runs (spin-polarised, 3 steps): from 71 s (4 atoms, 7×7×7 k-mesh) to 7.0 min (8 atoms, 500 k-points) on 16 vCPUs (AMD EPYC), summing to 10 min.", "VASP, AM05 single point with band energies (4 atoms, 13×13×13 k-mesh, bands at 83 k-points, spin-polarised): 54 s on 16 vCPUs (AMD EPYC).", "Together these used 9.5 vCPU-hours."]}}